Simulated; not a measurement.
{"formula": "Eu2GeS4", "space_group": "P2_1", "property": "effective masses", "method": {"name": "r²SCAN without spin–orbit coupling or phonons, as the bare bands' conductivity masses, averaged over each edge's carriers at 300 K", "program": "The DFT code and BoltzTraP2 26.3.1", "known_error": "We have no test on magnets or on bands as narrow as its holes', whose masses depend strongly on the functional, and whose real carriers often hop as small polarons."}, "notes": ["A carrier's mass is the harmonic mean over directions.", "The distance to the next band is the least at one k-point, among the states within 0.1 eV of the edge.", "A density-of-states mass is that of one band with both spins which would hold as many carriers.", "Spin–orbit coupling on its heavy atoms can change the masses markedly.", "The moments are held in their order, which a real crystal may have lost at 300 K. Another order, even of nearly the same energy, can halve or double a heavy mass.", "Values are capped at 50 mₑ. A heavier mass is only rough, and the interpolation's noise can make it far too light.", "r²SCAN puts europium's filled 4f states too high, so the holes here may be theirs where a real crystal's aren't.", "Coordinates of k are in the reciprocal axes of the conventional cell.", "The remaining notes are on the crystal's structure and ground state.", "r²SCAN can make the volume of a compound of divalent Eu 5% too small.", "r²SCAN puts europium's filled 4f states too high, so the real gap may be much wider than r²SCAN's.", "r²SCAN can choose the wrong magnetic order, or give one to a crystal that really has none."], "caution": "Some of these results are doubtful; see the notes after them.", "values": {"electron_mass_mₑ": 0.83, "electron_masses_by_direction_mₑ": {"along b": 0.64, "at 11° from [10−1]": 0.67, "at 21° from the normal to the bc plane": 1.7}, "electron_density_of_states_mass_mₑ": 0.54, "effective_density_of_conduction_states_at_300_K_per_cm3": 1e+19, "conduction_bottom_at": "zone-boundary point k = (0.5, 0, 0)", "distance_to_the_next_conduction_band_of_its_spin_eV": 0.12, "distance_to_the_conduction_bottom_of_the_other_spin_eV": 0.26, "hole_mass_mₑ": "over 50", "hole_masses_by_direction_mₑ": {"at 13° from the normal to the bc plane": "over 50", "across that direction": "over 50"}, "hole_density_of_states_mass_mₑ": 33, "effective_density_of_valence_states_at_300_K_per_cm3": 4.8e+21, "valence_top_at": "zone-boundary point k = (0.5, 0, 0)", "distance_to_the_next_valence_band_of_its_spin_eV": 0.0, "distance_to_the_valence_top_of_the_other_spin_eV": 2.44}, "structure": {"cell": {"a": 6.646, "b": 6.793, "c": 8.025, "beta": 107.98}, "sites": [["Eu", "2a", 0.2161, 0, 0.0519], ["Eu", "2a", 0.2605, 0.9899, 0.5655], ["Ge", "2a", 0.2344, 0.53, 0.8035], ["S", "2a", 0.011, 0.2647, 0.264], ["S", "2a", 0.0302, 0.2644, 0.7487], ["S", "2a", 0.4155, 0.5763, 0.0826], ["S", "2a", 0.4298, 0.5639, 0.6256]], "relaxed_in": "r²SCAN", "starting_structure": "a calculated one from the Materials Project"}, "ground_state": {"method": "r²SCAN", "program": "dft", "energy_above_hull_meV_per_atom": 0, "magnetic_order": "ferromagnetic"}, "notes_on_the_results": {"notes": ["Holes, whose edge lies at the zone-boundary point k = (0.5, 0, 0): 300 mₑ at 13° from the normal to the bc plane and 110 across that direction, with a harmonic mean of 140. Their density-of-states mass, that of one band with both spins which would hold as many carriers as all their valleys do, is 33.1 mₑ. At the edge's own wavevector, the next band of its spin lies 0.01 eV lower. Among the states within 0.1 eV of the edge, that vertical distance falls to zero. The other spin's edge lies about 2.44 eV lower.", "The gap of these bands, 0.35 eV, is well under HSE06's, 2.03, so their edges may be other states than the real ones, or have other shapes."]}, "run_times": {"this_property": ["r²SCAN single point with band energies, 5 runs (14 atoms, 120 k-points, spin-polarised): from 57 s (bands at 48 k-points) to 1.9 min (bands at 320 k-points) on 16 vCPUs (AMD EPYC), summing to 7.2 min.", "BoltzTraP2, band interpolation and Boltzmann transport (14 atoms, 33 bands, 492 irreducible k-points): 11 s on 4 vCPUs (AMD EPYC).", "Together these used 1.9 vCPU-hours."]}}